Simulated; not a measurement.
{"formula": "Ti6WRh5", "space_group": "Cmmm", "property": "Bader charges", "method": {"name": "r²SCAN, with Bader's analysis of the density", "program": "our DFT code", "known_error": "In our tests on over 100 crystals, our DFT code's and VASP's mean charges of an element differed by 0.01 e in the median, and by about 0.3 e at most, in perchlorates, where our DFT code's match a calculation with all the electrons."}, "notes": ["Sites are numbered by element in the order of the structure's list, and are given only where an element's atoms differ by 0.05 e or more.", "A Bader charge is not an oxidation state: in a salt it's usually smaller, and in an alloy it also counts how the atoms share the space.", "Our own script averages the atoms' charges, and gives any maximum of the density on a bond between two like atoms of a non-metal or metalloid to those atoms.", "Electrons between the atoms, as in an electride, count as an atom's unless the density has a maximum there.", "The values leave out spin–orbit coupling."], "values": {"mean_charges_e": {"Ti": 1.41, "W": -1.15, "Rh": -1.46}, "charges_of_unlike_sites_e": {"Rh1": -1.47, "Rh2": -1.5, "Rh3": -1.42}, "mean_basin_volumes_Å3": {"Ti": 9.5, "W": 20.9, "Rh": 20.0}}, "structure": {"cell": {"a": 4.346, "b": 13.044, "c": 6.286}, "sites": [["Ti", "4k", 0, 0, 0.2483], ["Ti", "8n", 0, 0.3344, 0.2497], ["W", "2b", 0.5, 0, 0], ["Rh", "2c", 0.5, 0, 0.5], ["Rh", "4i", 0, 0.1698, 0], ["Rh", "4j", 0, 0.1666, 0.5]], "relaxed_in": "r²SCAN", "starting_structure": "a calculated one from the Alexandria database"}, "ground_state": {"method": "r²SCAN", "program": "our DFT code", "energy_above_hull_meV_per_atom": 8, "magnetic_order": "none"}, "run_times": {"this_property": ["Our DFT code, r²SCAN single point with Bader charges (12 atoms, 480 k-points): 47 s on 4 vCPUs (AMD EPYC)."]}}